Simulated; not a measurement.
{"fragment": "HCO", "formula": "CHO", "face": "Ni₂Al₃(10-11)", "about": "Part of a network of reactions for the thermal atomic layer deposition of Ni2Al3 on itself. The slab was cut from the crystal at rev-vdW-DF2's lattice (a = 4.023, c = 4.895 Å), and is 8.5 Å thick, with its lowest 56% of atoms held and Al outermost. In rev-vdW-DF2 it had the lowest surface energy of 27 endings of 9 low-index faces that aren't polar, each in its smallest cell, at chemical potentials midway between those of the film's equilibria with its two neighbouring solids. In rev-vdW-DF2's tests of this slab with Cl, CO and an adatom, a finer k-mesh than the energies' moved an energy of adsorption by up to 0.01 eV (0.9%), a wider cell (where the site was the same) by 0.01 eV (0.9%), and more held layers by 0.04 eV (2.9%), where the percentages are of those energies' mean size.", "method": "Plane-wave PAW DFT. rev-vdW-DF2 made the structures and vibrations, from starts that learned potentials proposed, and r²SCAN+rVV10, optB88-vdW and RPBE are single points on those structures. optB88-vdW is close kin to rev-vdW-DF2, so their agreement shows little, and RPBE has no dispersion, so it binds large fragments too weakly. A star marks what is adsorbed. Each fragment is alone in its cell on a clean face, where a film that grows is crowded and rough. Energies are electronic, with no zero-point energy unless they say so. The slab is Al60Ni30, with its lowest 50 atoms held, in a cell of 1.21 nm² by 25 Å, with a dipole correction. Its k-mesh is 2×2 shifted for structures and 3×3 for energies, which are extrapolated from a Gaussian smearing of 0.2 eV. Each energy had a search for lower electronic states. rev-vdW-DF2's also tested for a magnet, and the other methods have spin only where it found one. Free molecules and solids were relaxed in rev-vdW-DF2 too, in cells and meshes of their own, and each method has one cutoff for them and the slab. Atoms count as bonded within 1.22 times the sum of their covalent radii plus 0.1 Å, and hollows of different stacking aren't told apart. Wavenumbers are with the slab held still, so by the reduced mass the stretch of a bond to one of its atoms is too low, by up to about half where that atom is much the lighter.", "search": "The learned potential PET-MAD relaxed 40 starts, which were made by docking it at random sites. It then tried 16 changes to the lowest. Another learned potential relaxed 96 more starts. DFT relaxed 2 of the proposed structures.", "known_errors": ["Against 9 binding energies of H, O and small molecules on Ru, Rh and Ir, derived from measurements, the mean absolute error was 0.33 eV (29% of the mean size) in rev-vdW-DF2, 0.49 (43%) in r²SCAN+rVV10, 0.33 (29%) in optB88-vdW and 0.29 (25%) in RPBE. In rev-vdW-DF2, all of them were too strong. RPBE's error is mostly that of NH₃ and two alkanes, which it binds too weakly or not at all. In rev-vdW-DF2, 7 differences between them of over 0.2 eV (0.61 on average) were 25% off, and 100% had the right sign. So rev-vdW-DF2 missed our pass mark (0.2 eV and 25%, with differences under 50% off and 85% right in sign). Trends between faces are barely tested. No measured case had a halogen, a precursor or a large ligand, or was on Mo or a compound.", "A random 75 early fragments were searched again, about three times as hard and from another seed. In rev-vdW-DF2 that found a state over 0.1 eV lower (3% of a mean formation energy) in 6 of them, by at most 0.8 eV. The larger ones among them had had about 50 to 65 starts on PET-MAD, where later ones have 112."], "first_starts_that_became_something_else_on_PET-MAD": {"CO* + H*": 3}, "formation_energy_eV": {"reaction": "CH4(g) + H2O(g) → HCO* + 2.5 H2(g)", "rev-vdW-DF2": -0.09, "r²SCAN+rVV10": -0.06, "optB88-vdW": -0.28, "RPBE": 0.65, "range": "0.93 eV, 344% of their mean size (0.22 eV without RPBE)", "signs": "differ, but only by RPBE's"}, "in_rev-vdW-DF2": {"bonded": "C to 2 Al; O to 2 Al", "bonds_to_the_slab_Å": {"C1–Al(s)": [1.99, 2.03], "O3–Al(s)": [1.85, 1.89]}, "own_bonds_Å": {"C1–H2": 1.1, "C1–O3": 1.51}, "bader_charge_e": -2.36, "bader_charges_e": {"C1": -0.95, "H2": 0.03, "O3": -1.43}, "work_function_eV": {"clean": 3.87, "with_it": 3.87}, "largest_move_of_a_slab_atom_Å": 0.25, "wavenumbers_cm-1": "269 376 414 493 537 715 780 1169 2982", "poses_and_their_eV_above_it_on_the_structures_mesh": [["C to 2 Al; O to 2 Al", 0.0], ["C to 2 Al; O to 2 Al", 0.61]], "structure_Å": "C1 0.00 0.00 1.28; H2 -0.22 -0.02 2.36; O3 1.46 0.34 1.11; Al(s) -1.15 1.17 0.08; Al(s) -0.43 -1.53 0.08; Al(s) 2.42 -0.86 0.02; Al(s) 1.68 1.82 0.02"}, "run_times": ["a search for a fragment's poses with the learned potential PET-MAD (93 atoms): 183 s on 16 vCPUs (AMD EPYC).", "relaxations with a learned potential, and not DFT (93 atoms): 18 s on one shared H100.", "rev-vdW-DF2 relaxation of a slab, 3 runs (90 to 93 atoms): 31 to 84 s each on 16 vCPUs (AMD EPYC).", "rev-vdW-DF2 single point on a slab, with a search for lower electronic states, 3 runs (90 to 93 atoms): 43 to 650 s each on 16 vCPUs (AMD EPYC, Intel Xeon).", "r²SCAN+rVV10 single point on a slab, with a search for lower electronic states, 2 runs (90 to 93 atoms): 133 to 135 s each on 16 vCPUs (AMD EPYC).", "optB88-vdW single point on a slab, with a search for lower electronic states, 2 runs (90 to 93 atoms): 32 to 64 s each on 16 vCPUs (AMD EPYC).", "RPBE single point on a slab, with a search for lower electronic states, 2 runs (90 to 93 atoms): 42 to 77 s each on 16 vCPUs (AMD EPYC, Intel Xeon).", "rev-vdW-DF2 force constants of an adsorbate by finite differences in the DFT code (93 atoms): 274 s on 16 vCPUs (Intel Xeon)."]}